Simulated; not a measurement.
{"formula": "La2MoMnSi2C", "space_group": "Cm", "property": "orbital make-up of the electronic states", "method": {"name": "r²SCAN, with Löwdin's projections of the states", "program": "our DFT code", "known_error": "In our tests on 61 crystals, our DFT code and VASP agreed within 0.05 eV on a centre and 1 point on a share nine times in ten, but another choice of orbitals often changes a share by 10 to 60% of itself, and typically moves a centre by 0.1 eV, or by 0.3 for an early metal's d and 0.7 for a metal's p."}, "notes": ["Our DFT code projects the states on free atoms' orbitals, made orthogonal by Löwdin's method, and our own script averages over energy, so counts and shares are approximate.", "A shell's centre is the mean energy of the middle 80% of its filled states, over all its element's atoms, and its marks are the means around their 10% and 90% points. Its count includes its share of the bonds, so a formally empty shell has one too.", "Energies are from the Fermi level, and states are counted down to −12 eV, or −17 for La 5d, Mo 4d, Si 3p and C 2p. A shell may have gaps between its marks, so its centre is a mean and needn't be a level. Weight in a distant band can pull a mark far out, and the centre too.", "Densities of states are of both spins, and are converged to about 5%, except beside narrow peaks and in dips. Those at the Fermi level are averaged over about 0.1 eV, so beside a steep edge they take in its tail.", "The rest of the states lies in shells that aren't named, such as most elements' outer s, or in no orbital, as between the atoms. Most metals' empty p shells aren't projected on, so their neighbours' counts and shares take in part of that weight.", "The d shell of La is wide enough to take in part of the neighbours' states, so its weight in the filled states and at the Fermi level can be too high.", "The f shell of La is empty in the free atom, so its count is mixed in from other states, and its weight in the filled states and at the Fermi level depends much on the projection.", "The remaining notes are on the crystal's structure and ground state.", "r²SCAN can give a metal moments that are too large, or that the real one lacks, and can choose the wrong order."], "structure": {"cell": {"a": 11.331, "b": 4.108, "c": 7.349, "beta": 126.13}, "sites": [["La", "2a", 0, 0, 0], ["La", "2a", 0.1262, 0, 0.5998], ["Mo", "2a", 0.3639, 0, 0.222], ["Mn", "2a", 0.7618, 0, 0.3799], ["Si", "2a", 0.3974, 0, 0.5888], ["Si", "2a", 0.7233, 0, 0.0081], ["C", "2a", 0.5568, 0, 0.2931]], "relaxed_in": "r²SCAN", "starting_structure": "a calculated one from the Open Quantum Materials Database"}, "values": {"filled_shells": {"La 5d": {"electrons_per_atom": 2.1, "centre_eV": null, "lower_mark_eV": null, "upper_mark_eV": -0.4}, "La 4f": {"electrons_per_atom": 0.2, "centre_eV": -1.91, "lower_mark_eV": -5.3, "upper_mark_eV": -0.4}, "Mo 4d": {"electrons_per_atom": 5.3, "centre_eV": -2.58, "lower_mark_eV": -5.8, "upper_mark_eV": -0.6}, "Mn 3d": {"electrons_per_atom": 5.6, "centre_eV": -2.69, "lower_mark_eV": -4.1, "upper_mark_eV": -0.8}, "Si 3p": {"electrons_per_atom": 3.0, "centre_eV": -2.51, "lower_mark_eV": -4.4, "upper_mark_eV": -1.0}, "C 2p": {"electrons_per_atom": 3.2, "centre_eV": -3.09, "lower_mark_eV": -4.3, "upper_mark_eV": -1.3}}, "states_at_the_fermi_level_per_eV_per_atom": 0.52, "mean_states_per_eV_per_atom_in_ranges_from_the_fermi_level": {"−1.5 to 0 eV": 0.56, "−0.3 to 0 eV": 0.39, "0 to 0.3 eV": 0.63, "0 to 1.5 eV": 0.63}, "shares_at_the_fermi_level_percent": {"La 5d": 39, "Mo 4d": 24, "Mn 3d": 15, "Si 3p": 8, "C 2p": 4, "La 4f": 3, "the rest": 7}, "states_at_the_fermi_level_per_eV_per_atom_of_its_element": {"La 5d": 0.72, "La 4f": 0.061, "Mo 4d": 0.87, "Mn 3d": 0.55, "Si 3p": 0.14, "C 2p": 0.13}}, "ground_state": {"method": "r²SCAN", "program": "our DFT code", "energy_above_hull_meV_per_atom": 27, "magnetic_order": "antiferromagnetic"}, "notes_on_the_results": {"notes": ["Part of La 5d lies far down, among the s bands, which pull its lower mark down to −7.9 eV, and can pull its centre too, which comes out at −2.60 eV, so neither is given as a value.", "Within 1.5 eV of the Fermi level the density of states, per eV and atom and averaged over about 0.1 eV, is highest (0.85) at −0.75 eV. It stays above half of that from −1.03 to −0.38 eV. Within 1.5 eV of the Fermi level it is lowest (0.27) at −1.15 eV."]}, "run_times": {"this_property": ["Our DFT code, r²SCAN single point with density of states (14 atoms, 243 k-points, 1,734-point k-mesh for the density of states, spin-polarised): 2.5 min on 16 vCPUs (AMD EPYC)."]}}